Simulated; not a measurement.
{"formula": "K2Mg2S3", "space_group": "C2/c", "property": "orbital make-up of the electronic states", "method": {"name": "r²SCAN+rVV10, with Löwdin's projections of the states", "program": "our DFT code", "known_error": "In our tests on 61 crystals, our DFT code and VASP agreed within 0.05 eV on a centre and 1 point on a share nine times in ten, but another choice of orbitals often changes a share by 10 to 60% of itself, and typically moves a centre by 0.1 eV, or by 0.3 for an early metal's d and 0.7 for a metal's p."}, "notes": ["Our DFT code projects the states on free atoms' orbitals, made orthogonal by Löwdin's method, and our own script averages over energy, so counts and shares are approximate.", "A shell's centre is the mean energy of the middle 80% of its filled states, over all its element's atoms, and its marks are the means around their 10% and 90% points. Its count includes its share of the bonds, so a formally empty shell has one too.", "Energies are from the valence-band top, and states are counted down to −17 eV. A shell may have gaps between its marks, so its centre is a mean and needn't be a level. Weight in a distant band can pull a mark far out, and the centre too.", "The shares of the highest filled and the lowest empty state are means over any states that are degenerate with them. Those within 0.3 eV can differ, since a flatter band nearby can outweigh that state.", "The remaining notes are on the crystal's structure and ground state.", "The gap in r²SCAN+rVV10 is typically 20 to 30% too narrow, by our tests."], "caution": "Some of these results are doubtful; see the notes after them.", "values": {"filled_shells": {"K 3p": {"electrons_per_atom": 6.0, "centre_eV": -12.75, "lower_mark_eV": -13.0, "upper_mark_eV": -12.4}, "S 3p": {"electrons_per_atom": 5.4, "centre_eV": -1.2, "lower_mark_eV": -2.7, "upper_mark_eV": -0.3}}, "shares_within_0.3_eV_of_the_valence_band_top_percent": {"S 3p": 96, "the rest": 4}, "shares_within_0.3_eV_of_the_conduction_band_bottom_percent": {"S 3p": 4, "the rest": 96}, "shares_of_the_highest_filled_state_percent": {"S 3p": 98, "the rest": 2}, "shares_of_the_lowest_empty_state_percent": {"the rest": 100}}, "structure": {"cell": {"a": 15.899, "b": 14.213, "c": 6.869, "beta": 114.43}, "sites": [["K", "4e", 0, 0.0671, 0.25], ["K", "4e", 0, 0.7842, 0.25], ["K", "8f", 0.0953, 0.4096, 0.5672], ["Mg", "8f", 0.1909, 0.2317, 0.2582], ["Mg", "8f", 0.2206, 0.0745, 0.798], ["S", "8f", 0.1184, 0.3755, 0.0713], ["S", "8f", 0.1488, 0.2069, 0.5608], ["S", "8f", 0.1642, 0.0742, 0.0842]], "relaxed_in": "r²SCAN+rVV10", "starting_structure": "a calculated one from the Alexandria database"}, "ground_state": {"method": "r²SCAN+rVV10", "program": "our DFT code", "energy_above_hull_meV_per_atom": 5, "magnetic_order": "none"}, "notes_on_the_results": {"notes": ["The highest energy at which K 3p holds most of the states is −12.49 eV, and the next band begins 0.80 eV above that.", "The rest of the states lies in shells that aren't named, such as most elements' outer s, or in no orbital, as between the atoms. At the conduction-band bottom it is so large that the named shells are a poor description. Most metals' empty p shells aren't projected on, so their neighbours' counts and shares take in part of that weight."]}, "run_times": {"this_property": ["Our DFT code, r²SCAN+rVV10 single point with density of states (28 atoms, 36 k-points, 324-point k-mesh for the density of states): 2.2 min on 16 vCPUs (Intel Xeon)."]}}